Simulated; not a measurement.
{"formula": "YMgCo", "space_group": "P-62m", "property": "altermagnetism and spin splitting", "method": {"name": "r²SCAN", "program": "dft", "known_error": "Its classing of a given order agreed with a second analysis for all 137 antiferromagnets in our tests, so it is as sure as the calculated order and structure."}, "notes": ["The remaining notes are on the crystal's structure and ground state.", "r²SCAN puts the magnetic metals Cr, Fe and Co too low in energy beside many of their compounds, so one that has been made can seem unstable, most of all where that element is among its competing phases.", "r²SCAN can give a metal moments that are too large, or that the real one lacks, and can choose the wrong order."], "caution": "The crystal's structure or ground state is in some doubt; see the notes after the results.", "values": {"is_altermagnet": false, "largest_spin_moment_within_a_sphere_μB": 1.54}, "structure": {"cell": {"a": 7.42, "c": 3.888}, "sites": [["Y", "3f", 0.4116, 0, 0], ["Mg", "3g", 0.7576, 0, 0.5], ["Co", "1a", 0, 0, 0], ["Co", "2d", "1/3", "2/3", 0.5]], "relaxed_in": "r²SCAN", "starting_structure": "a calculated one from the Alexandria database"}, "ground_state": {"method": "r²SCAN", "program": "dft", "energy_above_hull_meV_per_atom": 129, "magnetic_order": "antiferromagnetic"}, "notes_on_the_results": {"notes": ["In the calculated order, spins are parallel out to 3.89 Å, and opposed in 2/3 of the Co2–Co2 pairs at 4.28 Å and in 2/3 of the Co1–Co2 pairs at 4.70 Å. An element's sites are numbered as they come in the structure. The real crystal's pattern can be another.", "It isn't an altermagnet, since a translation takes one spin's atoms to the other's, which makes the two spins' bands the same at every k-point. None of the orders that were searched is one.", "The remaining notes are on the crystal's structure and ground state.", "Another structure of this formula, one from Alexandria in space group Cmcm, lies 115 meV per atom below the crystal.", "In its magnetic order, a distortion strains the crystal by up to 1.0% and shifts atoms by up to 0.10 Å, which is averaged out in the structure that is given."]}}